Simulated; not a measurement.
{"formula": "C6H6BrCdNO3", "space_group": "P-1", "property": "spin–orbit splittings at the band edges", "method": {"name": "r²SCAN with spin–orbit coupling", "program": "dft", "known_error": "In our tests on 11 semiconductors with no atom heavier than tellurium, r²SCAN's split-off energies were typically 5% under the measured ones (in Carrier and Wei, arXiv:cond-mat/0403409), while its gaps are usually too narrow, and its spin splittings have had only one test against measurement (Sakano et al., arXiv:1205.3005)."}, "notes": ["The bands, and so the gap, were made self-consistent with spin–orbit coupling, with no atom moved.", "The crystal has an inversion, which with time reversal keeps every level twofold, so no band's spins are split.", "Coordinates of k are in the reciprocal axes of the conventional cell.", "The remaining notes are on the crystal's structure and ground state.", "The gap in r²SCAN+rVV10 is typically 20 to 30% too narrow, by our tests."], "values": {"r²SCAN_gap_without_the_coupling_eV": 3.68, "r²SCAN_gap_with_the_coupling_eV": 3.67, "valence_top_at": "zone-boundary point k = (0, 0, 0.5)", "conduction_bottom_at": "zone-boundary point k = (0, 0, 0.5)", "valence_spin_splitting_meV": 0, "valence_spin_splitting_coefficient_α_eV_Å": 0, "conduction_spin_splitting_meV": 0, "conduction_spin_splitting_coefficient_α_eV_Å": 0}, "structure": {"cell": {"a": 6.941, "b": 7.99, "c": 8.8, "alpha": 74.05, "beta": 92.03, "gamma": 66.51}, "sites": [["N", "2i", 0.2125, 0.1603, 0.2018], ["H", "2i", 0.1431, 0.2978, 0.3734], ["H", "2i", 0.2928, 0.5952, 0.9436], ["H", "2i", 0.2815, 0.0433, 0.0181], ["H", "2i", 0.3422, 0.3168, 0.8429], ["H", "2i", 0.3486, 0.3775, 0.5287], ["H", "2i", 0.3696, 0.1705, 0.621], ["Cd", "2i", 0.1941, 0.8911, 0.3633], ["C", "2i", 0.1905, 0.306, 0.2564], ["C", "2i", 0.2028, 0.6204, 0.235], ["C", "2i", 0.2215, 0.4637, 0.168], ["C", "2i", 0.267, 0.1652, 0.0565], ["C", "2i", 0.2734, 0.4707, 0.0158], ["C", "2i", 0.2989, 0.3181, 0.9599], ["O", "2i", 0.1876, 0.7769, 0.1428], ["O", "2i", 0.2055, 0.589, 0.3859], ["O", "2i", 0.4346, 0.2587, 0.618], ["Br", "2i", 0.2427, 0.9253, 0.6582]], "relaxed_in": "r²SCAN+rVV10", "starting_structure": "a measured one from the Crystallography Open Database"}, "ground_state": {"method": "r²SCAN+rVV10", "program": "dft", "energy_above_hull_meV_per_atom": 164, "magnetic_order": "none"}, "notes_on_the_results": {"notes": ["Without the coupling, neither edge is a threefold level that lies clear of the other bands, so no split-off energy is given."]}, "run_times": {"this_property": ["r²SCAN single point, 2 runs (36 atoms): 10 s (24 k-points) and 17 s (120 k-points) on 16 vCPUs (AMD EPYC).", "r²SCAN single point with band energies, 2 runs (36 atoms, 24 k-points): 10 s (bands at 7 k-points) and 14 s (bands at 106 k-points) on 16 vCPUs (AMD EPYC).", "r²SCAN+SOC single point with band energies (36 atoms, 24 k-points, with a search for the band edges over many further k-points): 24 s on 16 vCPUs (AMD EPYC).", "Together these used 20 vCPU-minutes."]}}